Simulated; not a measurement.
{"formula": "La2AuAl", "space_group": "P2_1/m", "property": "Bader charges", "method": {"name": "r²SCAN, with Bader's analysis of the density", "program": "our DFT code", "known_error": "In our tests on over 100 crystals, our DFT code's and VASP's mean charges of an element differed by 0.01 e in the median, and by about 0.3 e at most, in perchlorates, where our DFT code's match a calculation with all the electrons."}, "notes": ["Sites are numbered by element in the order of the structure's list, and are given only where an element's atoms differ by 0.05 e or more.", "A Bader charge is not an oxidation state: in a salt it's usually smaller, and in an alloy it also counts how the atoms share the space.", "Our own script averages the atoms' charges, and gives any maximum of the density on a bond between two like atoms of a non-metal or metalloid to those atoms.", "Electrons between the atoms, as in an electride, count as an atom's unless the density has a maximum there.", "The values leave out spin–orbit coupling."], "values": {"mean_charges_e": {"La": 1.23, "Au": -2.32, "Al": -0.14}, "charges_of_unlike_sites_e": {"La1": 1.15, "La2": 1.32}, "mean_basin_volumes_Å3": {"La": 27.0, "Au": 36.3, "Al": 24.0}}, "structure": {"cell": {"a": 5.779, "b": 4.532, "c": 8.87, "beta": 100.17}, "sites": [["La", "2e", 0.2156, 0.25, 0.4318], ["La", "2e", 0.7236, 0.25, 0.9201], ["Au", "2e", 0.1653, 0.25, 0.7893], ["Al", "2e", 0.6676, 0.25, 0.2773]], "relaxed_in": "r²SCAN", "starting_structure": "a calculated one from the Alexandria database"}, "ground_state": {"method": "r²SCAN", "program": "our DFT code", "energy_above_hull_meV_per_atom": 67, "magnetic_order": "none"}, "run_times": {"this_property": ["Our DFT code, r²SCAN single point with Bader charges (8 atoms, 432 k-points): 14 s on 16 vCPUs (Intel Xeon)."]}}